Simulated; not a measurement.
{"formula": "BN", "crystal": "cubic BN", "space_group": "F-43m", "property": "how much a point defect lowers the lattice thermal conductivity", "of": {"defect": "F on N's site", "site": "4c (0.25, 0.25, 0.25)", "charge": 1, "unpaired_electrons": 1, "guest's_distance_from_that_site_in_r²SCAN_Å": 0.17, "masses_amu": {"F": 19.0, "N": 14.0}, "1e20_per_cm3_as_percent_of_the_atoms": 0.059}, "series": ["Defects on N's site in cubic BN, at a charge of +1, as scatterers of heat", "F on N's site in cubic BN, at each charge, as a scatterer of heat", "F on N's site in different crystals, at a charge of +1, as a scatterer of heat"], "method": {"programs": "VASP 6.6.1 for the forces, phono3py 4.13 for three-phonon scattering and the Boltzmann equation, FourPhonon 1.3 for four-phonon scattering, and our own scripts for the sum over the three lowest branches, isotope scattering (by Tamura's formula), relaxations, force constants and T-matrix", "steps": ["The defect's spin and starting structure were taken from a separate search of ours in VASP, among several structures. By that search's energies in r²SCAN, set against HSE06's band edges, this is its stable charge for Fermi levels from 3.97 to 4.9 eV above the valence-band top, in a gap of 5.79 eV.", "It was relaxed in r²SCAN in supercells of 64 and 216 sites, and from r²SCAN's structure in HSE06 and in PBEsol in 64, each at that method's own lattice constants, in a uniform background charge, with its spin held. Since one k-point can distort a defect in the small supercell, r²SCAN relaxed it there with 4 symmetric ones, and the force that one alone then leaves was taken out of the other two methods' relaxations. Its distances and stretching constants are given for the large supercell in r²SCAN, and for the small one in the other two. ", "In each of those, force constants were calculated for the guest and its first neighbours, and for any far-moved or spin-bearing atoms and their neighbours, by moves of ±0.02 Å, with symmetry used for equivalent atoms. In r²SCAN's small supercell that was done for the nearest 17 atoms, out to about the second neighbours, and every method takes the outer ones' part from there. HSE06 and PBEsol take the change from the small supercell to the large one from r²SCAN. Further out, to about 7 Å, the change in the force constants comes from the defect's strain and the pure crystal's third-order constants.", "Each phonon's rate of scattering is the T-matrix's, which holds to all orders for one defect in an endless crystal (after Mingo and others, 2010). It's averaged over the defect's orientations, multiplied by the concentration, and added to the phonon's other rates. A rate that is given for a frequency is a weighted mean over the phonons within about 12% of it, each scaled to it as the fourth power (or within about 20% and as the square, for the pure crystal's). So near a sharp resonance it can be far from the rate at that very frequency. Mass and bonds interfere, so their separate parts don't add up to the whole. A resonance here is a frequency at which one scattering channel's phase shift rises through an odd multiple of π/2, where that channel scatters as strongly as it can. It may be sharp or very broad, and is counted only if the shift goes on by at least 0.1π before it falls back. The shifts are found with the crystal's spectrum smoothed over about 0.2% of its highest frequency, so a resonance that needs a sharper feature of that spectrum, such as a flat band's edge, isn't counted. In 200 tests on coarser grids of frequencies and wavevectors, 96% gave the same result within 3%. In the others the lowest resonance moved by up to 60%, or was found on only one grid.", "The pure crystal was relaxed in each method, at 0 K and with no thermal expansion. HSE06's was relaxed in r²SCAN with the hybrid's change in the forces and stress added, as found in a supercell of 64 atoms.", "Its harmonic force constants come from moving each atom by ±0.02 Å, in r²SCAN in a supercell of 216 atoms. HSE06's and PBEsol's are those, plus the method's own difference from r²SCAN in 64 atoms. Each supercell has one k-point, away from Γ, and a cutoff of 420 eV. The dipoles' long-range part has VASP's Born charges in PBEsol, and the electronic permittivity in r²SCAN from our DFT code. It's multiplied by 0.97 in HSE06 and 0.83 in PBEsol, as fitted to their distant force constants.", "Its third- and fourth-order constants were fitted to the forces in small, randomly shaken supercells, in r²SCAN and in PBEsol. HSE06 has no fit of its own. It takes r²SCAN's, with the third order multiplied by 1.06, the ratio of the two methods' cubic forces in one shaken supercell.", "The conductivity is the lattice's alone, with three-phonon, four-phonon and natural isotope scattering, and is a mean over directions unless one is named. Relaxation times were summed over a mesh of 29,791 wavevectors, except in the three lowest branches, which our own script summed over 6,000 distinct ones that crowd towards Γ. There the three- and four-phonon rates are interpolated, with the three-phonon ones near Γ calculated on meshes two and four times as fine. For longer waves than were calculated, both are taken to fall as the square of the frequency. What the full solution of the Boltzmann equation adds to the relaxation times' result was taken from a mesh of 9,261 wavevectors, and the tunnelling between branches was added."], "known_error": "This method missed our pass mark against measurements at 300 K. For 11 impurities that give few free carriers, r²SCAN's added thermal resistivity is typically off by a factor of 1.6, either way, where the mark was 1.5. The worst three are off by 2.5 to 3, and the conductivity itself typically by 22%. Of 21 pairs of their samples that differ clearly, 15 are in the right order. A twelfth impurity gave no result. It's much worse for dopants that give free carriers. For five in Si, 3C-SiC and GaN, the measured added resistivity is typically four times r²SCAN's, and can be far more, probably because the carriers' own scattering is left out. So these values aren't those of a crystal with that many free carriers. The change in the force constants is cut off beyond the nearest atoms, in every method alike. Against r²SCAN's own forces for a frozen sound wave, on ten dopants, that put the bonds' part of the scattering off by about 10% in the middle of the acoustic band, and by a typical factor of 1.5 (2.7 at worst) at the lowest frequencies tested, either way. Against published calculations of 12 defects, r²SCAN's added resistivity is within 40% for nine. For three shallow dopants it's about two to four times smaller than theirs, which we haven't explained."}, "results": {"r²SCAN": {"mean_conductivity_at_300_K_without_free_carriers_W_per_m_K": {"pure": 788, "1e17 per cm³": 783, "1e18 per cm³": 765, "1e19 per cm³": 654, "1e20 per cm³": 321, "1e21 per cm³": 73.0}, "defects_per_cm3_that_lower_it_by": {"a tenth": 4.9e+18, "half": 6.4e+19}, "with_1e20_defects_per_cm3": {"fall_at_300_K_percent": 59, "added_thermal_resistivity_at_300_K_m_K_per_kW": 1.8, "conductivity_at_300_K_with_part_of_the_scattering_W_per_m_K": {"the change of mass alone": 738, "the change of the bonds alone": 324}, "other_conductivities_W_per_m_K": {"at 200 K": {"pure": 1530, "with_defects": 385}, "at 400 K": {"pure": 588, "with_defects": 293}, "at 600 K": {"pure": 414, "with_defects": 251}, "with boundaries that limit free paths to 20 nm, at 300 K": {"pure": 67.5, "with_defects": 56.0}, "with boundaries that limit free paths to 100 nm, at 300 K": {"pure": 216, "with_defects": 135}, "with boundaries that limit free paths to 1000 nm, at 300 K": {"pure": 535, "with_defects": 241}}, "below_which_half_of_the_heat_is_carried_by_relaxation_times_at_300_K": {"frequency_THz": {"pure": 11}, "free_path_nm": {"pure": 270}}, "mean_scattering_rates_of_phonons_at_300_K_per_ns": {"3 THz": {"by_their_mass_alone": 0.0036, "in_the_pure_crystal": 5.4}, "4 THz": {"by_their_mass_alone": 0.012, "in_the_pure_crystal": 9.0}, "6 THz": {"by_their_mass_alone": 0.065}, "8 THz": {"by_their_mass_alone": 0.23, "in_the_pure_crystal": 27}, "12 THz": {"by_their_mass_alone": 1.8, "in_the_pure_crystal": 39}, "16 THz": {"by_their_mass_alone": 9.0, "in_the_pure_crystal": 69}}}, "the_guest's_neighbours": [{"to": "3 B", "distance_Å": 1.74, "stretching_constant_eV_per_Å2": -5.1}, {"to": "1 B", "distance_Å": 2.07, "stretching_constant_eV_per_Å2": 1.7}], "N's_neighbours_in_the_pure_crystal": [{"to": "4 B", "distance_Å": 1.56, "stretching_constant_eV_per_Å2": 9.3}], "principal_stiffnesses_against_moving_that_atom_alone_eV_per_Å2": {"F": [5.2, 5.2, 7.8], "N in the pure crystal": [38.5, 38.5, 38.5]}}, "HSE06": {"no_result": "Relaxed in HSE06 with one k-point, an atom moved 0.14 Å from its place in r²SCAN. But with the effect of 4 symmetric k-points added, as found in r²SCAN, the structure that it reached lies only 0.010 eV below its unrelaxed start. So that move may well be false, and no values are given."}, "PBEsol": {"no_result": "Set in the endless crystal, the defect's force constants in PBEsol leave one distortion unstable, though the supercell showed no clear instability. So it lies too near an instability for harmonic scattering rates."}}, "structure": {"host": {"cell_in_Å": {"r²SCAN": {"a": 3.613}, "HSE06": {"a": 3.597}, "PBEsol": {"a": 3.607}}, "sites_in_r²SCAN": [["B", "4a", 0.0, 0.0, 0.0], ["N", "4c", 0.25, 0.25, 0.25]], "starting_structure": "a measured one from the Crystallography Open Database"}, "the_guest's_place_in_r²SCAN_as_fractions_of_the_cell": [0.277, 0.277, 0.277], "nearby_atoms_in_r²SCAN_in_Å_from_the_guest_with_x_along_a_and_y_in_the_plane_of_a_and_b": [["F", 0.0, 0.0, 0.0], ["B", 0.94, 0.94, -1.12], ["B", 0.94, -1.12, 0.94], ["B", -1.12, 0.94, 0.94], ["B", -1.19, -1.19, -1.19], ["N", 1.72, 1.72, -0.1], ["N", 1.72, -0.1, 1.72], ["N", -0.1, 1.72, 1.72], ["N", -0.09, 1.71, -1.9], ["N", -0.09, -1.9, 1.71], ["N", 1.71, -1.9, -0.09], ["N", 1.71, -0.09, -1.9], ["N", -1.9, 1.71, -0.09], ["N", -1.9, -0.09, 1.71], ["N", -1.92, -1.92, -0.1], ["N", -1.92, -0.1, -1.92], ["N", -0.1, -1.92, -1.92]]}, "notes": {"on all the methods": ["These values are for this defect alone, spread at random, with no clusters or precipitates. The higher concentrations may be far more than the crystal can dissolve.", "A charged defect comes with free carriers or with other defects that balance its charge, and their own scattering is left out, as is any heat that carriers conduct. For a shallow dopant, the free carriers can scatter more than the dopant does.", "The charge's pull on the ions is included only within the supercell. In 16 tests in r²SCAN, carrying it on to 11 Å by Coulomb's law typically raised the added resistivity by about 10% (from −4 to +21%), so it's probably a little low here, unless other charges screen that pull. The rates at the lowest frequencies typically rose by half, and at most nearly threefold, while some others fell. In 56 more tests it moved the lowest resonance by over 10% in about a tenth, and at most by a factor of two.", "Scattering by the defect's spin, or by its hopping between equivalent distortions, is left out.", "Spin–orbit coupling is left out.", "In r²SCAN, the added resistivity at 1e20 per cm³ changes by 1.1% without the finest mesh of wavevectors, by relaxation times, and by 1% if the second neighbours' own force constants come from the strain alone.", "In the small supercell, one k-point leaves a force of up to 0.13 eV/Å in r²SCAN on the structure that was relaxed with several. So the defect feels its periodic images strongly there, and the other methods' differences from r²SCAN are less sure.", "The pure crystal's own force constants and scattering rates were calculated once beforehand, in 86 core-hours, which the runs below leave out.", "VASP prints its BRMIX warning once in a charged cell's first, rough run, since that starts from neutral atoms' density. That one is harmless."], "on r²SCAN": ["The guest is held so loosely that it would move by 0.21 Å (root mean square) along its softest direction at 300 K, against 0.04 Å in the pure crystal. Harmonic force constants describe that poorly, so these values are rough.", "Left free, it lost some of the symmetry of r²SCAN's structure in the small supercell, but gained under 1 meV by that. The single k-point lacks that symmetry too and is the likely cause, so it was relaxed again with the symmetry held, and that is the structure used."]}, "run_times": ["r²SCAN relaxation in VASP, 6 runs (64 to 216 atoms): 99 to 1,321 s each on 32 vCPUs (AMD EPYC, Intel Xeon).", "r²SCAN relaxation in VASP, 3 runs (64 atoms): 40 to 43 s each on 16 vCPUs (AMD EPYC, Intel Xeon).", "r²SCAN force constants in VASP (64 atoms): 1,245 s on 16 vCPUs (AMD EPYC).", "the change in the force constants, and the supercell's stability, 5 runs: 2 s each on 4 vCPUs (AMD EPYC).", "r²SCAN force constants in VASP, 4 runs (216 atoms): 1,118 to 1,445 s each on 32 vCPUs (AMD EPYC, Intel Xeon).", "the T-matrix, and the Boltzmann equation in phono3py, 2 runs: 279 to 302 s each on 16 vCPUs (Intel Xeon).", "the scattering's phase shifts, for any resonances, 2 runs: 82 to 129 s each on 16 vCPUs (Intel Xeon).", "HSE06 relaxation in VASP, 5 runs (64 atoms): 108 to 1,499 s each on 16 vCPUs (AMD EPYC, Intel Xeon).", "HSE06 single point, with the orbitals' phases, in VASP, 2 runs (64 atoms): 122 to 161 s each on 16 vCPUs (AMD EPYC, Intel Xeon).", "HSE06 force constants in VASP, 3 runs (64 atoms): 1,931 to 2,602 s each on 16 vCPUs (AMD EPYC, Intel Xeon).", "PBEsol relaxation in VASP, 2 runs (64 atoms): 132 to 180 s each on 16 vCPUs (AMD EPYC).", "PBEsol force constants in VASP (64 atoms): 510 s on 16 vCPUs (AMD EPYC).", "the T-matrix, and the Boltzmann equation in phono3py, with no result: 25 s on 16 vCPUs (Intel Xeon)."]}